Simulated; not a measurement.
{"formula": "Ca2Mn2Si3O12", "space_group": "I4_1/acd", "property": "relaxed structure and formation energy", "method": {"name": "r²SCAN+U (U = 1.7 eV on Mn)", "program": "dft", "known_error": "On oxides and halides with a U in our tests, it missed measured formation enthalpies by 0.03 eV per atom and volumes by 1% on average. Its competing phases and elements may have used any of our builds. Put on one zero, their energies agreed within 0.13 meV per atom in nine of ten, but about one magnetic run in fifty ended in another state."}, "notes": ["A learned potential took the relaxation's first steps, and DFT finished it. No distortion of lower symmetry was looked for, except any that an order of spins or orbitals brings, so the crystal may be unstable against one.", "The hull is built from a list of measured and predicted phases of these elements, in the same method. Most of those were relaxed by a learned potential and then loosely by DFT, which in a few left the potential's cell as it was.", "The energies of the metals with a U, and of O₂, F₂ and Cl₂, each have a shift that is fitted to measured formation enthalpies.", "A label such as Si1 counts that element's sites, in the structure's order.", "The formation energy is relative to fcc Ca, Mn's fitted energy, diamond Si and O₂'s fitted energy.", "In our tests on oxides, the gap in r²SCAN with a U missed measured ones by 0.5 eV on average, and was about as often too wide as too narrow.", "r²SCAN+U can choose the wrong magnetic order, or give one to a crystal that really has none."], "structure": {"origin_choice": 2, "cell": {"a": 11.857, "c": 11.713}, "sites": [["Ca", "16e", 0.1195, 0, 0.25], ["Mn", "16c", 0, 0, 0], ["Si", "8a", 0, 0.25, 0.375], ["Si", "16e", 0.3732, 0, 0.25], ["O", "32g", 0.0413, 0.0417, 0.6503], ["O", "32g", 0.0466, 0.1485, 0.9589], ["O", "32g", 0.152, 0.0349, 0.4543]], "relaxed_in": "r²SCAN+U (U = 1.7 eV on Mn)", "before_relaxation": {"source": "a calculated one from the Materials Project", "space_group": "I4_1/acd", "origin_choice": 2, "cell": {"a": 12.013, "c": 11.879}, "sites": [["Ca", "16e", 0.1208, 0, 0.25], ["Mn", "16c", 0, 0, 0], ["Si", "8a", 0, 0.25, 0.375], ["Si", "16e", 0.3746, 0, 0.25], ["O", "32g", 0.04, 0.0423, 0.6513], ["O", "32g", 0.0469, 0.1491, 0.9582], ["O", "32g", 0.1529, 0.0361, 0.4545]]}}, "values": {"formation_energy_eV_per_atom": -2.777, "energy_above_hull_meV_per_atom": 73, "band_gap_eV": 1.9, "gap_is_direct": false, "least_direct_gap_eV": 1.94, "density_g_per_cm3": 3.76, "volume_Å3_per_atom": 10.83, "magnetic_order": "antiferromagnetic", "kind_of_order_is_decided_in_this_method": true, "net_moment_μB_per_formula_unit": 0.0, "dimensions_of_bonding": 3, "is_polar": false, "nearest_neighbours_Å": {"Si–O": 1.62, "Mn–O": 1.89, "Ca–O": 2.29}, "neighbours": {"Ca": "8 O at 2.29 to 2.47 Å", "Mn": "6 O (2 at 1.89, 2 at 1.91 and 2 at 1.93 Å) [MnO₆ octahedron, angles 86 to 94°]", "Si1 and Si2": "4 O at 1.62 to 1.65 Å [SiO₄ tetrahedron, angles 101 to 114°]", "O1 and O2": "1 Si at 1.62 to 1.65 Å, 1 Mn at 1.89 to 1.91 Å (Si–O–Mn 137 to 139°) and 1 Ca at 2.29 to 2.47 Å", "O3": "1 Si at 1.65 Å, 1 Mn at 1.93 Å (Si–O–Mn 135°) and 2 Ca at 2.34 and 2.46 Å"}, "shortest_distances_of_other_pairs_Å": {"Ca–Si": 2.92, "Ca–Mn": 3.25, "Mn–Si": 3.29, "Si–Si": 3.58, "Ca–Ca": 3.66}, "lowest_mixture_of_other_formulas": [{"formula": "Ca2Mn3O8", "space_group": "C2/m", "share_of_atoms": 0.456, "formation_energy_eV_per_atom": -2.432, "structure_is_from": "the Materials Project"}, {"formula": "SiO2", "space_group": "P3_221", "share_of_atoms": 0.368, "formation_energy_eV_per_atom": -3.12, "structure_is_from": "the Materials Project"}, {"formula": "CaSiO3", "space_group": "P-1", "share_of_atoms": 0.175, "formation_energy_eV_per_atom": -3.365, "structure_is_from": "the Materials Project"}], "energy_above_that_mixture_meV_per_atom": 73}, "notes_on_the_results": {"notes": ["Through its 8 O, Ca shares edges with 2 Ca, 4 Mn and 2 Si, and corners with 4 Si. Through its 6 O, Mn shares edges with 4 Ca, and corners with 6 Si. Through its 4 O, Si1 shares corners with 4 Ca and 4 Mn. Through its 4 O, Si2 shares edges with 2 Ca, and corners with 2 Ca and 4 Mn.", "No other structure of this formula was found to lie lower.", "Occupations of the d shells' natural orbitals, out of 1 for each spin, with U = 1.7 eV on Mn: Mn, majority 0.99 × 3, 0.48, 0.45 and minority 0.32, 0.30, 0.14, 0.12, 0.11.", "The band gap is indirect, from the zone-boundary point k = (1, 0, 0) to Γ. The least direct gap lies at the zone-boundary point k = (1, 0, 0). Here k is in the reciprocal axes of the conventional cell."]}, "run_times": {"relaxation_and_ground_state": ["The learned potential PET-OMat, first guess at the structure, which DFT may not use (76 atoms): 10 s on 4 vCPUs (Intel Xeon).", "r²SCAN+U single point, 35 runs (spin-polarised): from 10 s (76 atoms, 2×2×2 k-mesh, light settings) to 2.9 min (76 atoms, 4×4×4 k-mesh) on 16 vCPUs, summing to 19 min.", "r²SCAN+U single point (76 atoms, 2×2×2 k-mesh, light settings): 15 s on 4 vCPUs (AMD EPYC).", "r²SCAN+U relaxation (76 atoms, 16 k-points, spin-polarised, 5 steps): 30 s on 16 vCPUs (Intel Xeon).", "r²SCAN+U single point with band energies, 2 runs (76 atoms, 4×4×4 k-mesh, spin-polarised): 52 s (bands at 18 k-points) and 72 s (bands at 10 k-points) on 16 vCPUs.", "Together these used 5.7 vCPU-hours."]}}